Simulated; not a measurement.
{"formula": "SrLa2SnO6", "space_group": "R3", "property": "Mössbauer parameters", "of": {"nucleus": "119Sn"}, "method": {"name": "r²SCAN", "program": "dft", "known_error": "In our tests its isomer shifts missed 27 measured ones by 0.12 mm/s on average, and its splittings were typically a quarter off, and too large for tin(II)."}, "notes": ["The parameters are for atoms at rest. Velocities are for the γ ray of 23.87 keV. The splitting has the sign of eQVzz, for the excited level's tabulated quadrupole moment Q of −132 mb (Stone, IAEA, INDC(NDS)-0833, 2021).", "The isomer shift is against CaSnO₃ or SnO₂, from the density at the nucleus by a straight line that is fitted to the measured shifts of 27 sites. How well it ranks similar crystals hasn't been tested.", "Spin–orbit coupling is left out, which can move the gradients at and beside Sn. In our tests it moved some heavy elements' by next to nothing, and Bi's in Bi₂Se₃ by over half.", "The remaining notes are on the crystal's structure and ground state.", "The gap in r²SCAN is typically 20 to 30% too narrow, by our tests."], "values": {"sites": {"Sn": {"isomer_shift_mm_per_s": 0.16, "quadrupole_splitting_mm_per_s": -0.1, "Vzz_1e21_V_per_m2": 1.25, "asymmetry": 0, "Vzz_axis": "along c"}}}, "structure": {"cell": {"a": 6.012, "c": 15.074}, "sites": [["Sr", "3a", 0, 0, 0], ["La", "3a", 0, 0, 0.23], ["La", "3a", 0, 0, 0.7304], ["Sn", "3a", 0, 0, 0.5096], ["O", "9b", 0.0113, 0.7377, 0.6], ["O", "9b", 0.0568, 0.3443, 0.1094]], "relaxed_in": "r²SCAN", "starting_structure": "a calculated one from the Alexandria database"}, "ground_state": {"method": "r²SCAN", "program": "dft", "energy_above_hull_meV_per_atom": 75, "magnetic_order": "none"}, "notes_on_the_results": {"notes": ["By Löwdin's projections, Sn's valence shell holds 0.82 s and 1.50 p electrons, of which the p orbital along the axis of Vzz holds 0.50 electrons, and the two across it 0.50 each on average. These counts move charge from anions to cations, so they compare only between sites with like neighbours, and to about 0.03 electron. In our tests an imbalance of under 0.2 electron followed the gradient poorly. In a few test crystals an s electron was worth about +3.6 mm/s of shift, and a p electron −0.4."]}, "run_times": {"this_property": ["r²SCAN single point with electric field gradients (10 atoms, 6×6×6 k-mesh): 14 s on 4 vCPUs (AMD EPYC).", "r²SCAN single point (10 atoms, 6×6×6 k-mesh): 19 s on 4 vCPUs (AMD EPYC).", "Together these used 2.2 vCPU-minutes."]}}